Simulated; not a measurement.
{"formula": "La2Ti2O7", "space_group": "Cmc2_1", "property": "pair of antisites", "of": {"defect": "La and Ti on each other's sites", "charge": 0}, "method": {"name": "r²SCAN supercell, relaxed in a fixed cell", "program": "dft", "known_error": "It wasn't checked against measurement; in our tests larger cells changed it by up to 0.52 eV, and may change it by more where the two atoms aren't neighbours or leave their sites."}, "notes": ["Two nearby atoms of unlike elements, from among La and Ti, were exchanged in a supercell of 132 atoms that repeats every 11.2 Å, and all atoms were relaxed in the fixed cell.", "Only the neutral defect was calculated, though in a crystal with a gap a charged one may cost less.", "An element's sites are numbered in the order in which the structure lists them.", "The remaining notes are on the crystal's structure and ground state.", "A real form can lie above another if it is made at high pressure or temperature. DFT can also misrank two forms, as r²SCAN puts rutile above anatase, and hcp Co above bcc.", "In a wide-gap oxide of Ti, V, Nb, Ta, Mo or W, the gap in r²SCAN is typically 0 to 15% below the measured edge of absorption, by our tests."], "caution": "The crystal's structure or ground state is in some doubt; see the notes after the results.", "structure": {"cell": {"a": 3.909, "b": 25.591, "c": 5.581}, "sites": [["La", "4a", 0, 0.0525, 0], ["La", "4a", 0, 0.2022, 0.4169], ["Ti", "4a", 0, 0.337, 0.458], ["Ti", "4a", 0, 0.4392, 0.9972], ["O", "4a", 0, 0.0497, 0.527], ["O", "4a", 0, 0.1536, 0.9998], ["O", "4a", 0, 0.2805, 0.6734], ["O", "4a", 0, 0.2975, 0.1935], ["O", "4a", 0, 0.383, 0.8089], ["O", "4a", 0, 0.4077, 0.3166], ["O", "4a", 0, 0.4889, 0.7369]], "relaxed_in": "r²SCAN", "starting_structure": "a measured one from the Crystallography Open Database"}, "values": {"energy_to_exchange_two_nearby_atoms_eV": 3.45}, "ground_state": {"method": "r²SCAN", "program": "dft", "energy_above_hull_meV_per_atom": 7, "magnetic_order": "none"}, "notes_on_the_results": {"notes": ["The cheapest pair is La2–Ti1 (3.73 Å), whose exchange takes 3.45 eV.", "The mean distance to the atoms that were nearest to each site goes from 2.49 to 2.35 Å with Ti on La2's site (6 O, which end at 1.69 to 3.42 Å) and from 1.92 to 2.33 Å with La on Ti1's site (5 O, which end at 2.25 to 2.40 Å). Those atoms are each site's nearest before the swap, and needn't be so afterwards. The distances that shorten by 0.4 Å or more, to under 3.6 Å, are 1 O–Ti from 2.49 to 1.69 Å, 3 O–Ti from 2.46 to 1.96 Å, 1 Ti–Ti from 3.46 to 2.90 Å, 1 O–Ti from 2.74 to 2.05 Å, 1 La–O from 3.08 to 2.65 Å, 1 La–O from 3.48 to 2.71 Å and 19 more, which may include new bonds. In all, 1 Ti, 2 La and 1 O move by 0.7 to 1.7 Å.", "The crystal's gap in r²SCAN is 3.28 eV, and the swap leaves no level deep in it, and no free electrons or holes.", "One La lies 7.9 Å away, about as far as the supercell reaches, yet its bond to one O, which is 6.9 Å from the defect, goes from 2.62 to 2.73 Å. So the distortion may be that of the defect and its copies together, and a lone one's may differ. A learned potential (PET-OMat) gave DFT its first guesses. It also pushed the atoms around this pair to look for other minima, and the lowest that it reached in that way led DFT to the form that counts. Also relaxed: La2–Ti1 (3.73 Å) from its first guess, 0.15 eV higher; La1–Ti2 (3.40 Å), 0.27 eV higher; La2–Ti2 (4.14 Å), 0.63 eV higher; La1–Ti2 (3.43 Å), 0.68 eV higher; La1–Ti2 (3.50 Å), 0.78 eV higher. Further pairs were relaxed only with that potential, which puts La1–Ti1 (3.44 Å) higher, though it can misrank them, but can't rule out La2–Ti1 (3.46 Å) and La2–Ti1 (3.37 Å).", "The remaining notes are on the crystal's structure and ground state.", "The crystal lies 7 meV per atom above another structure of this formula, a measured one (COD 1001022) in space group P2_1."]}, "run_times": {"this_property": ["The learned potential PET-OMat, relaxations of a supercell with an antisite pair (132 atoms, 8 defect positions): 5.3 min on 16 vCPUs (AMD EPYC).", "r²SCAN relaxation in a fixed cell, 8 runs (132 atoms, 6 k-points): from 61 s (7 steps) to 1.7 min (11 steps) on 16 vCPUs (AMD EPYC), summing to 11 min.", "r²SCAN single point, 17 runs: from 11 s (22 atoms, 96 k-points) to 5.8 min (132 atoms, 6 k-points, spin-polarised) on 16 vCPUs, summing to 30 min.", "r²SCAN single point (22 atoms, 36 k-points): 38 s on 4 vCPUs (Intel Xeon).", "Together these used 12 vCPU-hours.", "Its runs, timed or not, include those on the perfect crystal."]}}